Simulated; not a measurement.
{"material": "amorphous Ga₇₁Mg₂₉ oxide", "family": "amorphous oxide semiconductors", "design": {"base": "Ga", "second": "Mg", "second_percent": 29, "third": null, "third_percent": 0, "fourth": null, "fourth_percent": 0}, "nominal_atomic_percent": {"Ga": 30.15, "Mg": 12.31, "O": 57.54}, "method": "One cell of this glass, which learned potentials quenched from the melt and DFT then relaxed. One cell's values scatter about the glass's. Springs kept the hot anions from pairing. So fast a quench leaves more disorder than a real glass has, and the composition may really crystallise or unmix. VASP then calculated the cells in r²SCAN+rVV10 at one k-point, without spin. A cell counts as relaxed if no force is over 0.15 eV/Å. A learned potential proposes how the ions follow a strain or a field, and directions in which it slides are pinned. That can leave one cell's modulus a fifth too high. The moduli are Voigt's averages, an upper bound. Neighbours are counted within 1.32 times the cation's usual distance to its three nearest anions, and their means are over the cations. The mean bond length averages each kind of bond's median. The formation energy is from the elements' crystals and molecules, whose runs had their own cutoff and k-meshes, with no correction. The electrons' responses are plain r²SCAN's. The spectrum is of independent electrons on a finer mesh, with the empty bands raised by HSE06's shift. Tauc's line is fitted where α is 30,000 to 200,000 per cm, and no gap is given where it ends well below the cells' lowest transitions. The index is at 633 nm, from ε∞ in a finite field, with that spectrum's dispersion.", "check_against_measurements": {"summary": "Against measurements on dense films and bulk glasses of oxides and oxynitrides, this method's mean error, and its root-mean-square error in a change, were: density 1% low and 5% (45 cases); Young's modulus 18% low and 21% (29 cases); index 1% high and 3% (34 cases); dielectric constant κ 3% low and 37% (76 cases); Tauc gap 13% low and 23% (31 cases, and 1 with no value). Over amorphous materials of all sorts, they were 1% high and 2% for 50 bond lengths, and 1% high and 13% for 53 coordination numbers. No formation energy or thermal conductivity was compared.", "properties": {"density": {"bar": "met", "least_change_taken_as_resolved": "12%"}, "Young's modulus": {"bar": "missed, with an error in a change of 21% (23% among films), against a bar of 11% and 64% for predicting no change", "least_change_taken_as_resolved": "26%"}, "refractive index": {"bar": "missed, with an error in a change of 4.1% among films, against a bar of 3.5% and 19% for predicting no change", "least_change_taken_as_resolved": "7%"}, "dielectric constant κ": {"bar": "missed, with an error in a change of 37% (45% among films), against a bar of 15% and 90% for predicting no change", "least_change_taken_as_resolved": "57%"}, "mean bond length": {"bar": "missed, with an error in a change of 2.7% among films, against a bar of 2% and 22% for predicting no change", "least_change_taken_as_resolved": "4%"}, "mean coordination number": {"bar": "missed, with an error in a change of 13% (15% among films), against a bar of 10% and 69% for predicting no change", "least_change_taken_as_resolved": "17%"}}}, "atoms_in_the_cell": {"Ga": 30, "Mg": 12, "O": 57}, "density_g_per_cm3": 4.656, "youngs_modulus_gpa": 104.789, "mean_coordination": 4.667, "mean_bond_length_angstrom": 1.938, "formation_energy_ev_per_atom": -2.231, "static_dielectric_constant": 10.566, "refractive_index": 1.832, "bulk_modulus_gpa": 84.812, "shear_modulus_gpa": 40.488, "electronic_dielectric_constant": 3.266, "hse06_gap_between_levels_at_gamma_ev": 3.697, "failures": [], "structure_from_the_learned_potential": {"cubic_cell_side_angstrom": 10.624, "positions_angstrom": {"Ga": [[8.612, 7.66, 10.464], [6.5, 1.545, 7.024], [2.695, 7.791, 5.188], [9.63, 10.441, 2.223], [10.43, 4.906, 9.451], [6.066, 4.628, 6.566], [8.602, 9.858, 7.016], [7.557, 7.051, 3.07], [3.544, 4.009, 8.961], [2.406, 1.689, 10.158], [2.873, 9.261, 9.395], [2.588, 6.104, 10.615], [4.138, 6.873, 7.897], [4.416, 7.141, 2.252], [1.328, 5.548, 6.413], [0.82, 8.236, 1.079], [7.897, 2.627, 1.903], [3.307, 2.499, 6.546], [0.319, 2.858, 1.802], [5.804, 1.8, 10.167], [5.099, 4.535, 3.379], [1.266, 10.303, 6.55], [8.884, 4.025, 7.085], [6.022, 1.98, 4.099], [3.337, 2.563, 2.608], [5.95, 8.05, 5.829], [0.56, 3.336, 4.629], [7.431, 10.13, 3.88], [10.506, 10.199, 9.3], [6.53, 9.479, 0.914]], "Mg": [[8.957, 6.862, 7.392], [8.25, 4.698, 4.497], [10.252, 7.957, 4.771], [4.161, 0.033, 4.962], [0.575, 2.216, 7.826], [9.339, 1.313, 4.97], [9.682, 5.458, 2.015], [1.958, 5.744, 3.032], [9.267, 2.202, 10.095], [1.475, 0.092, 3.696], [6.092, 9.459, 8.657], [4.085, 10.429, 1.671]], "O": [[7.117, 3.228, 7.379], [2.639, 0.851, 5.992], [7.936, 9.676, 2.043], [10.425, 5.434, 7.362], [3.015, 0.012, 10.578], [1.132, 6.482, 4.835], [4.083, 5.769, 9.357], [7.775, 1.657, 3.528], [4.991, 8.682, 1.565], [1.402, 9.648, 8.294], [7.097, 8.599, 10.062], [4.336, 3.939, 7.223], [3.293, 4.099, 3.688], [5.713, 0.129, 3.775], [8.32, 6.878, 1.432], [7.053, 8.692, 7.165], [3.226, 0.773, 3.161], [2.473, 2.453, 8.357], [6.244, 3.99, 4.772], [10.093, 3.959, 0.475], [5.398, 6.42, 6.612], [3.085, 7.412, 3.446], [10.079, 8.9, 10.586], [0.742, 6.505, 1.536], [9.053, 6.474, 3.96], [9.721, 8.478, 6.604], [5.065, 1.727, 5.778], [4.203, 2.757, 10.202], [5.834, 6.174, 3.006], [1.699, 4.899, 9.529], [5.251, 2.82, 2.559], [0.71, 9.705, 2.176], [9.351, 10.072, 4.08], [1.436, 9.223, 5.063], [7.402, 2.511, 0.124], [9.199, 6.364, 9.333], [4.274, 8.804, 5.617], [10.502, 0.846, 6.585], [5.658, 0.428, 0.722], [8.22, 4.228, 2.612], [2.253, 7.941, 10.525], [6.952, 8.326, 4.295], [0.423, 1.743, 3.715], [0.522, 4.273, 3.047], [8.848, 10.608, 8.693], [1.667, 3.648, 6.092], [0.518, 1.283, 9.726], [2.606, 6.817, 6.879], [9.459, 3.345, 5.418], [7.864, 5.46, 6.461], [3.506, 5.716, 1.496], [9.74, 3.318, 8.537], [9.567, 1.533, 1.447], [5.883, 0.804, 8.56], [4.334, 8.589, 8.57], [7.702, 0.54, 5.997], [2.064, 2.499, 1.237]]}}, "structure_relaxed_by_dft": {"cubic_cell_side_angstrom": 10.553, "positions_angstrom": {"Ga": [[8.572, 7.581, 10.389], [6.417, 1.545, 6.965], [2.712, 7.713, 5.148], [9.558, 10.306, 2.203], [10.336, 4.848, 9.367], [5.992, 4.603, 6.507], [8.676, 9.904, 6.965], [7.56, 7.085, 3.038], [3.501, 3.999, 8.884], [2.404, 1.691, 10.1], [2.938, 9.232, 9.389], [2.529, 6.015, 0.061], [4.107, 6.844, 7.893], [4.41, 7.102, 2.204], [1.319, 5.508, 6.395], [0.892, 8.167, 1.1], [7.806, 2.594, 1.842], [3.244, 2.465, 6.48], [0.263, 2.799, 1.78], [5.755, 1.811, 10.082], [5.056, 4.543, 3.3], [1.172, 10.099, 6.53], [8.814, 4.03, 7.024], [5.925, 1.984, 4.039], [3.269, 2.592, 2.591], [5.943, 7.993, 5.828], [0.526, 3.35, 4.582], [7.346, 10.095, 3.884], [10.453, 10.125, 9.303], [6.496, 9.424, 0.887]], "Mg": [[8.839, 6.9, 7.307], [8.163, 4.698, 4.453], [10.236, 7.919, 4.73], [4.073, 0.036, 4.945], [0.579, 2.157, 7.732], [9.235, 1.333, 4.888], [9.639, 5.377, 1.974], [1.979, 5.677, 3.029], [9.17, 2.118, 9.962], [1.438, 0.118, 3.723], [6.146, 9.388, 8.556], [4.15, 10.42, 1.776]], "O": [[7.047, 3.218, 7.339], [2.499, 0.816, 5.94], [7.878, 9.491, 2.074], [10.3, 5.416, 7.269], [3.064, 0.045, 0.033], [1.16, 6.403, 4.787], [4.061, 5.739, 9.347], [7.681, 1.609, 3.481], [4.941, 8.645, 1.496], [1.428, 9.577, 8.303], [7.069, 8.524, 9.983], [4.273, 3.933, 7.143], [3.262, 4.085, 3.737], [5.592, 0.122, 3.698], [8.323, 6.783, 1.417], [7.162, 8.577, 7.119], [3.162, 0.823, 3.181], [2.464, 2.405, 8.284], [6.179, 3.941, 4.712], [9.989, 3.913, 0.458], [5.335, 6.385, 6.575], [3.057, 7.4, 3.373], [10.032, 8.825, 0.019], [0.826, 6.385, 1.434], [9.034, 6.458, 3.947], [9.813, 8.489, 6.607], [4.967, 1.705, 5.734], [4.166, 2.766, 10.142], [5.839, 6.177, 2.998], [1.68, 4.845, 9.435], [5.189, 2.828, 2.481], [0.726, 9.602, 2.22], [9.297, 10.003, 4.078], [1.437, 9.121, 4.993], [7.344, 2.574, 0.051], [9.121, 6.308, 9.23], [4.264, 8.757, 5.602], [10.317, 0.748, 6.555], [5.716, 0.503, 0.799], [8.185, 4.165, 2.602], [2.329, 7.886, 10.496], [6.913, 8.296, 4.297], [0.362, 1.746, 3.66], [0.523, 4.261, 2.997], [8.779, 0.042, 8.714], [1.605, 3.593, 6.077], [0.53, 1.283, 9.672], [2.569, 6.797, 6.875], [9.356, 3.316, 5.36], [7.776, 5.456, 6.376], [3.547, 5.59, 1.531], [9.683, 3.256, 8.443], [9.449, 1.453, 1.392], [5.818, 0.774, 8.498], [4.376, 8.57, 8.509], [7.6, 0.527, 5.923], [2.022, 2.535, 1.216]]}}, "run_times": ["melt and quench on the learned potential PET-MAD-S 1.6 (with VASP's single points, to correct its pressure), 6 runs (99 to 101 atoms): 2,053 to 3,071 s each on 16 vCPUs (AMD EPYC).", "r²SCAN+rVV10 relaxation in VASP, 6 runs (99 to 101 atoms): 774 to 1,893 s each on 16 vCPUs (AMD EPYC, Intel Xeon).", "r²SCAN response to a field in VASP, 4 runs (99 to 101 atoms): 1,358 to 2,921 s each on 16 vCPUs (AMD EPYC).", "r²SCAN+rVV10 force constants in VASP, 4 runs (99 to 101 atoms): 1,161 to 1,459 s each on 16 vCPUs (AMD EPYC, Intel Xeon).", "r²SCAN+rVV10 elastic constants in VASP, 4 runs (99 atoms): 1,314 to 2,217 s each on 16 vCPUs (AMD EPYC, Intel Xeon).", "HSE06 levels in VASP, 4 runs (99 to 101 atoms): 199 to 333 s each on 16 vCPUs (AMD EPYC, Intel Xeon).", "r²SCAN optical spectrum in VASP, 4 runs (99 to 101 atoms): 1,057 to 3,218 s each on 16 vCPUs (AMD EPYC, Intel Xeon).", "r²SCAN+rVV10 elastic constants in VASP, with no result, 2 runs: 2,249 to 2,428 s each on 16 vCPUs (AMD EPYC)."]}